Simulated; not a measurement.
{"formula": "MgV2O6", "space_group": "Amm2", "property": "electric field gradients and quadrupole couplings", "method": {"name": "r²SCAN", "program": "our DFT code", "known_error": "In our tests on 74 crystals, 83 quadrupole couplings of various elements lay typically 10% from the measured ones, and within 25% four times in five, though small ones can be far off."}, "notes": ["The gradients are for atoms at rest. Vzz is the tensor's principal value of largest size. A coupling is the size of eQVzz/h, for the isotope's tabulated quadrupole moment Q (Stone, IAEA, INDC(NDS)-0833, 2021). A site's number counts its element's sites in the structure's order.", "The remaining notes are on the crystal's structure and ground state.", "In our tests on thirteen oxides of pentavalent V, the gap in r²SCAN was from 13% narrower than the measured one to 30% wider, and more often wider."], "caution": "Some of these results are doubtful; see the notes after them.", "structure": {"cell": {"a": 5.134, "b": 5.42, "c": 9.587}, "sites": [["Mg", "2a", 0, 0, 0], ["V", "2a", 0, 0, 0.3756], ["V", "2b", 0.5, 0, 0.4986], ["O", "2a", 0, 0, 0.205], ["O", "2b", 0.5, 0, 0.6624], ["O", "8f", 0.2426, 0.2228, 0.44]], "relaxed_in": "r²SCAN", "starting_structure": "a calculated one from the Materials Project"}, "values": {"sites": {"Mg": {"Vzz_1e21_V_per_m2": 0.84, "asymmetry": 0.97, "isotope": "25Mg", "quadrupole_coupling_size_MHz": 4.02, "highest_NQR_line_MHz": 1.07}, "V1": {"Vzz_1e21_V_per_m2": -0.85, "asymmetry": 0.85, "Vzz_axis": "along c (towards a neighbouring O)", "isotope": "51V", "quadrupole_coupling_size_MHz": 1.07, "highest_NQR_line_MHz": 0.212}, "V2": {"Vzz_1e21_V_per_m2": -0.7, "asymmetry": 0.67, "Vzz_axis": "along c (towards a neighbouring O)", "isotope": "51V", "quadrupole_coupling_size_MHz": 0.876, "highest_NQR_line_MHz": 0.179}, "O1": {"Vzz_1e21_V_per_m2": 1.96, "asymmetry": 0.39, "isotope": "17O", "quadrupole_coupling_size_MHz": 1.21, "highest_NQR_line_MHz": 0.353}, "O2": {"Vzz_1e21_V_per_m2": -0.64, "asymmetry": 0.33, "isotope": "17O", "quadrupole_coupling_size_MHz": 0.395, "highest_NQR_line_MHz": 0.116}, "O3": {"Vzz_1e21_V_per_m2": -5.07, "asymmetry": 0.19, "isotope": "17O", "quadrupole_coupling_size_MHz": 3.14, "highest_NQR_line_MHz": 0.934}}}, "ground_state": {"method": "r²SCAN", "program": "our DFT code", "energy_above_hull_meV_per_atom": 81, "magnetic_order": "none"}, "repeats": [{"of": "a calculation of field gradients", "report": ["Electric field gradients at V, by VASP in r²SCAN, for the crystal at rest. Vzz is the tensor's principal value of largest size, in 10²¹ V/m², and η its asymmetry. C_Q is the size of eQVzz/h, for ⁵¹V, which has spin 7/2 and Q = −52 mb. Every atom is held where it was in our DFT code's calculation of the field gradients.", "V1: Vzz = −0.99 along c (towards a neighbouring O) and η = 0.71, so ⁵¹V has C_Q = 1.25 MHz and its highest NQR line at 0.254 MHz.", "V2: Vzz = −1.01 along c (towards a neighbouring O) and η = 0.51, so ⁵¹V has C_Q = 1.27 MHz and its highest NQR line at 0.264 MHz.", "Of these sites V2 counts, since its gradient is the largest.", "Vzz at other sites: Mg +0.95 (with η = 0.98, so of unsure sign), O1 +1.93, O2 −0.69, O3 −5.13.", "In our tests in r²SCAN, gradients of over 10²¹ V/m² differed between the two codes by 2.5% in the median, and by 14% or more at one site in ten.", "The number of sites follows from the structure, which the repeat holds, so it isn't checked."]}], "notes_on_the_results": {"notes": ["By Löwdin's projections, V1's d orbitals hold 3.22 electrons, and dxy + dx²−y² − (dxz + dyz)/2 − dz² is −0.30, with z along the axis of Vzz; V2's d orbitals hold 3.22 electrons, and dxy + dx²−y² − (dxz + dyz)/2 − dz² is −0.41, with z along the axis of Vzz. These counts move charge from anions to cations, so they compare only between sites with like neighbours, and to about 0.03 electron. A positive imbalance makes Vzz more positive, but uneven p orbitals, which aren't counted, often outweigh it.", "Where the asymmetry is near 1, Vzz's sign and axis say little.", "The remaining notes are on the crystal's structure and ground state.", "The crystal lies 81 meV per atom above another structure of this formula, one built by analogy with a form of NiV₂O₆, in space group C2/c.", "Another structure of this formula, a measured one (COD 1522587) in space group C2/m, lies 68 meV per atom below the crystal."]}, "run_times": {"this_property": ["Our DFT code, r²SCAN single point with electric field gradients (9 atoms, 300 k-points): 16 s on 4 vCPUs (AMD EPYC).", "Our DFT code, r²SCAN single point (9 atoms, 300 k-points): 15 s on 4 vCPUs (AMD EPYC).", "Together these used 2.1 vCPU-minutes."]}}